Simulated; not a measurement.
{"formula": "CaZn2Si2", "space_group": "I4/mmm", "property": "surface energy and work function", "of": {"face": "(0 0 1)", "termination": "half a plane of Ca, with Si at 1.17 Å beneath it as cut"}, "method": {"name": "r²SCAN on a slab", "program": "dft", "known_error": "In our r²SCAN tests, work functions were 0.2 eV too low on average and up to 0.7 (37 faces of 16 crystals), and five elements' mean surface energies within 21% of measurement; compounds' are untested."}, "notes": ["The surface stress is rough: in our test on one face of a metal, it went from 0.8 to 1.9 N/m with the mesh and the thickness.", "The cut leaves half of one plane on each side, and a face that ends in a whole plane can have very different values.", "The cut breaks 22.6 Ca–Si (3.19 Å), 22.6 Ca–Zn (3.29 Å) and 5.7 Si–Si (2.34 Å) bonds per nm², for the two new faces together.", "The slab is bare and stoichiometric. A learned potential (PET-OMat) chose its cut and starting positions, from which r²SCAN relaxed it. A reconstruction may have been missed, and no other thickness was tried."], "structure": {"cell": {"a": 4.204, "c": 10.121}, "sites": [["Ca", "2a", 0, 0, 0], ["Zn", "4d", 0, 0.5, 0.25], ["Si", "4e", 0, 0, 0.3844]], "relaxed_in": "r²SCAN", "starting_structure": "a calculated one from the Materials Project", "slab": {"atoms": 30, "thickness_A": 15.2, "surface_cell": {"a": 4.2, "b": 8.41, "gamma": 90.0}}}, "values": {"surface_energy_J_per_m2": 1.0, "work_function_eV": 3.38, "tensile_surface_stress_averaged_over_directions_N_per_m": 3.0, "outer_atoms_move_out_from_slab_middle_A": {"Ca": -0.12}}, "ground_state": {"method": "r²SCAN", "program": "dft", "energy_above_hull_meV_per_atom": 10, "magnetic_order": "none"}, "run_times": {"this_property": ["The learned potential PET-OMat, first guess at the structure, which DFT may not use (5 atoms): 9 s on 4 vCPUs (AMD EPYC).", "The learned potential PET-OMat, screening and relaxations of candidate slabs, 3 runs (at most 112 atoms): from 35 s (1 face) to 2.4 min (12 faces) on 16 vCPUs, summing to 3.8 min.", "r²SCAN relaxation in a fixed cell, 4 runs (cell with vacuum, 5 steps): from 31 s to 59 s (both of those: 30 atoms, 45 k-points) on 16 vCPUs (AMD EPYC), summing to 2.9 min.", "r²SCAN single point, 6 runs: from 16 s (10 atoms, 1,183 k-points) to 66 s (30 atoms, 91 k-points, cell with vacuum) on 16 vCPUs (AMD EPYC), summing to 3.8 min.", "r²SCAN single point, 2 runs (5 atoms): 45 s (2,873 k-points) and 64 s (2,275 k-points) on 4 vCPUs (AMD EPYC).", "Together these used 2.9 vCPU-hours.", "These runs were for 4 cuts of its faces together."]}}